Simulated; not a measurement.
{"formula": "Bi2Te3", "space_group": "R-3m", "property": "a dopant's or impurity's charge states, levels and formation energy", "of": {"defect": "Ru on Bi's site"}, "series": ["Guests on Bi's site in Bi2Te3 (R-3m)", "Ru on Bi's site in different crystals"], "results": {"r²SCAN+rVV10": {"method": {"name": "r²SCAN+rVV10 supercell at one k-point, searched from several starting structures in PBEsol, corrected for its size, and set against HSE06's band edges, with the energies of the states that are stable or nearly so from a larger supercell of 95 atoms at four k-points", "program": "VASP 6.6.1 for the supercells and the alignment of the band edges, and our DFT code for the host's permittivities, gap in HSE06 and competing phases, with our own scripts for the search, the relaxations and the size correction", "known_error": "As it's run here, against 33 measured levels of 4d and 5d metals on a site (21 in Si or Ge), this method was 0.18 eV off on average, or 14% of the gap (35% at worst), and mostly too high, where guessing mid-gap is 26% off. Any that it didn't find in the gap (5) count as at its edge. That passed our mark. For impurities of all sorts it missed our pass mark in Ge, since it lacked over a fifth of the levels and it often mistook the change from one guest to another: 29 levels were 24% of the gap off on average, and mostly too high. The tests of the method as it's run here weren't blind: the calculation, and our rules for which values count, were refined after results on those cases had been seen, though nothing was fitted to them. Formation energies were checked only for 8 interstitial 3d metals in Si, and were 0.43 eV (16%) from measured ones on average, and mostly too low.", "formation_energies": "They are VASP's, all raised by 0.01 eV, which is our DFT code's difference from it on single points at a charge of −1, each with its own elements. That is because VASP's PAW files here are lighter."}, "values": {"host_band_gap_in_HSE06_eV": 0.84, "stable_charges": [1, 0, -1], "transition_levels": [{"charges": "+1/0", "above_valence_band_eV": 0.13, "below_conduction_band_eV": 0.71}, {"charges": "0/-1", "above_valence_band_eV": 0.35, "below_conduction_band_eV": 0.49}], "formation_energy_with_fermi_level_at_valence_band_top_eV": {"+3": 2.05, "+1": 1.67, "0": 1.8, "-1": 2.16}, "formation_energy_with_fermi_level_in_mid_gap_eV": 1.74, "growth_for_these_energies": {"favours_the_defect": "most", "chemical_potentials_from_elements_at_0_K_eV": {"Ru": -0.34, "Bi": 0.0}, "in_equilibrium_with": ["solid Bi₈Te₇ from the Materials Project", "solid RuTe₂ from the Materials Project"]}, "unpaired_electrons": {"+1": 2, "0": 1, "-1": 0}, "capture_of_a_carrier": {"check_of_the_relaxation_energy": {"method": "r²SCAN+rVV10 in VASP, on its own structures, corrected for each cell's size", "in_the_first_supercell_at_one_k_point_eV": 0.08, "in_95_atoms_with_four_k_points_eV": 0.06}, "charge_before": 0, "captures": "electron", "zero_phonon_line_eV": 0.49, "relaxation_energy_eV": 0.08, "mean_phonon_energy_meV": null, "huang_rhys_factor": null, "classical_barrier_to_nonradiative_capture_eV": null, "emission_peak_if_radiative_eV": 0.41, "emission_width_at_300_K_eV": 0.15}}, "bader_charges": {"method": "Bader's partition of r²SCAN+rVV10's density in our DFT code, on VASP's structures and spins, in units of e. They are usually much smaller than formal charges.", "by_the_cell's_charge": {"+1": {"guest": 0.25, "atom_that_it_replaces": 0.75, "nearest_neighbours": [{"element": "Te", "count": 6, "mean_charge": -0.4, "in_the_perfect_crystal": -0.54}]}, "0": {"guest": 0.2, "atom_that_it_replaces": 0.75, "nearest_neighbours": [{"element": "Te", "count": 6, "mean_charge": -0.43, "in_the_perfect_crystal": -0.54}]}, "−1": {"guest": 0.09, "atom_that_it_replaces": 0.75, "nearest_neighbours": [{"element": "Te", "count": 6, "mean_charge": -0.44, "in_the_perfect_crystal": -0.54}]}}}, "second_code": {"method": "Our DFT code repeated the stable states in r²SCAN+rVV10 as single points on VASP's structures and spins, with its own PAW files and its own energies of the elements. It then searched each for a lower electronic state, with the spin free and the atoms held. The structures, the band edges, any change in a larger supercell and any hydrogen-like estimate are taken from the first calculation, so those aren't checked.", "levels_above_valence_band": {"(+1/0)": {"VASP_eV": 0.13, "dft_eV": 0.13, "difference_as_percent_of_the_gap": -0.4}, "(0/−1)": {"VASP_eV": 0.35, "dft_eV": 0.37, "difference_as_percent_of_the_gap": 2.4}}, "formation_energy_from_the_elements_in_mid_gap": {"VASP_eV": 1.39, "dft_eV": 1.4, "difference_as_percent": 0.7}, "search_by_charge": {"+1": "It found no state more than 0.05 eV lower.", "0": "It found no state more than 0.05 eV lower.", "−1": "It found no state more than 0.05 eV lower."}}, "g0w0": {"method": "Our DFT code ran G₀W₀ from r²SCAN, without spin–orbit coupling, on the host's own cell, with a k-mesh of 7×7×3, and on the defect's closed shells, with the supercell's 50 sites and one k-point. A closed shell's quasiparticle gives the level with the atoms held, and our own code corrects that for the cell's size, taking its charge as a point. VASP's energy of the relaxation that follows is added where an electron leaves, and subtracted where one arrives. A level that takes several electrons at once is the mean of its steps. These levels weren't converged in the cell's size or checked against measurements, and a d or f level can depend strongly on the functional from which G₀W₀ starts.", "host's_gap_eV": 0.81, "levels": {"(0/−1)": {"r²SCAN+rVV10's_level_as_percent_of_HSE06's_gap": 42, "G₀W₀'s_level_above_its_valence_band_eV": 0.34, "as_percent_of_its_gap": 42, "steps": [{"from_charge": -1, "to_charge": 0, "G₀W₀'s_level_with_the_atoms_held_eV": 0.25, "r²SCAN+rVV10's_relaxation_energy_eV": 0.07, "change_in_a_larger_supercell_eV": 0.02}]}}}}, "HSE06": {"method": {"name": "HSE06 supercell at one k-point, with the atoms relaxed from where r²SCAN+rVV10 left them after a search in PBEsol, and corrected for its size, with r²SCAN+rVV10's changes of energy in a larger supercell of 95 atoms at four k-points", "program": "Our DFT code, after the semilocal runs in VASP 6.6.1, with our own scripts for the search, the relaxations and the size correction", "known_error": "As it's run here, against 33 measured levels of 4d and 5d metals on a site (21 in Si or Ge), this method was 0.12 eV off on average, or 10% of the gap (32% at worst), and mostly too high, where guessing mid-gap is 26% off. Any that it didn't find in the gap (6) count as at its edge. That passed our mark. For impurities of all sorts it missed our pass mark in Ge, since it lacked over a fifth of the levels and it often mistook the change from one guest to another: 30 levels were 24% of the gap off on average, and mostly too high. The tests of the method as it's run here weren't blind: the calculation, and our rules for which values count, were refined after results on those cases had been seen, though nothing was fitted to them."}, "values": {"host_band_gap_eV": 0.86, "stable_charges": [0, -1], "transition_levels": [{"charges": "0/-1", "above_valence_band_eV": 0.33, "below_conduction_band_eV": 0.54}], "capture_of_a_carrier": {"check_of_the_relaxation_energy": {"method": "r²SCAN+rVV10 in VASP, on its own structures, corrected for each cell's size", "in_the_first_supercell_at_one_k_point_eV": 0.08, "in_95_atoms_with_four_k_points_eV": 0.06}, "charge_before": 0, "captures": "electron", "zero_phonon_line_eV": 0.54, "relaxation_energy_eV": 0.1, "mean_phonon_energy_meV": null, "huang_rhys_factor": null, "classical_barrier_to_nonradiative_capture_eV": null, "emission_peak_if_radiative_eV": 0.44, "emission_width_at_300_K_eV": 0.17}}}, "DD-RSH-CAM": {"method": {"name": "DD-RSH-CAM supercell at one k-point, with the atoms relaxed from where r²SCAN+rVV10 left them after a search in PBEsol, and corrected for its size, with r²SCAN+rVV10's changes of energy in a larger supercell of 95 atoms at four k-points", "program": "Our DFT code, after the semilocal runs in VASP 6.6.1, with our own scripts for the search, the relaxations and the size correction", "known_error": "As it's run here, against 31 measured levels of 4d and 5d metals on a site (21 in Si or Ge), this method was 0.17 eV off on average, or 13% of the gap (32% at worst), and mostly too high, where guessing mid-gap is 25% off. Any that it didn't find in the gap (6) count as at its edge. That passed our mark. It gave no value for 2 more. For impurities of all sorts it missed our pass mark in Ge, since it lacked over a fifth of the levels and it often mistook the change from one guest to another: 30 levels were 23% of the gap off on average, and mostly too high. The tests of the method as it's run here weren't blind: the calculation, and our rules for which values count, were refined after results on those cases had been seen, though nothing was fitted to them."}, "values": {"host_band_gap_eV": 0.7, "stable_charges": [0, -1], "transition_levels": [{"charges": "0/-1", "above_valence_band_eV": 0.25, "below_conduction_band_eV": 0.45}], "capture_of_a_carrier": {"check_of_the_relaxation_energy": {"method": "r²SCAN+rVV10 in VASP, on its own structures, corrected for each cell's size", "in_the_first_supercell_at_one_k_point_eV": 0.08, "in_95_atoms_with_four_k_points_eV": 0.06}, "charge_before": 0, "captures": "electron", "zero_phonon_line_eV": 0.45, "relaxation_energy_eV": 0.09, "mean_phonon_energy_meV": null, "huang_rhys_factor": null, "classical_barrier_to_nonradiative_capture_eV": null, "emission_peak_if_radiative_eV": 0.36, "emission_width_at_300_K_eV": 0.16}}}}, "formation_energy_from_the_elements_in_mid_gap": {"about": "The guest comes from its element at 0 K, and any atom that it replaces returns to its own, so no compound limits their chemical potentials. The Fermi level is in the middle of HSE06's gap, and each method has its own lowest charge there. The elements have r²SCAN's structures and magnetic orders in each method, but for weak moments and moves worth under 0.05 eV, and any change that r²SCAN found in a larger supercell is added in each. Unless it's noted otherwise, the r²SCAN and rev-vdW-DF2 values are VASP's, shifted by our DFT code's difference from it on single points in r²SCAN. The HSE06 value comes from the same code and supercells as its levels, with no dispersion forces. The rev-vdW-DF2 value comes from single points in VASP on r²SCAN's structures and spins, at each charge within 0.5 eV of the lowest in r²SCAN. HSE06's and rev-vdW-DF2's formation energies haven't been checked against measurements. HSE06's value rests on elemental Ru, and a hybrid is poorly suited to a metal with partly filled d bands.", "r²SCAN+rVV10": {"program": "VASP, shifted towards our DFT code", "charge": -1, "energy_eV": 1.4}, "HSE06": {"program": "our DFT code", "charge": -1, "energy_eV": 0.72, "by_charge_with_fermi_level_at_valence_band_top_eV": {"0": 0.83, "−1": 1.15}}, "rev-vdW-DF2": {"program": "VASP, shifted towards our DFT code", "charge": -1, "energy_eV": 1.55}, "agreement": {"on_the_sign": "they agree", "spread_eV": 0.83, "spread_as_percent_of_the_mean_size": 68}}, "explaining_quantities": {"about": "These are for the first supercell, and the charges that came out stable, except those whose energy is only an estimate. Each functional relaxes from the last one's structure, and stops once it's predicted to gain under 8 meV more (16 in r²SCAN, after its first step), so distances may be a few hundredths of an Å off its own minimum, or still the last one's. One k-point can split bonds that should be equal, by as much as 6% for a soft centre in a narrow gap, and so a splitting of that size doesn't show a real distortion. A guest's move off its site may be false too. Orbitals are Kohn–Sham ones at the supercell's one k-point, which misses the band edges, and count from that functional's own valence-band top with no correction for the cell's charge, so they aren't transition levels. The nearest atoms needn't all be bonded.", "host_band_edges_on_r²SCAN+rVV10's_structure_with_the_mean_potentials_aligned": {"r²SCAN+rVV10": {"valence_band_top_eV": 0.0, "conduction_band_bottom_eV": 0.66}, "HSE06": {"valence_band_top_eV": -0.18, "conduction_band_bottom_eV": 0.66}}, "host_static_permittivity_in_r²SCAN_principal_values": [23.5, 102.9, 102.9], "r²SCAN+rVV10": {"moments_and_shares": "within VASP's atomic spheres", "nearest_atoms_of_the_replaced_atom_Å": {"Te": [3.05, 3.08, 3.11, 3.25, 3.27, 3.28]}, "by_charge": {"+1": {"nearest_atoms_Å": {"Te": [2.7, 2.7, 2.74, 2.75, 2.77, 2.82]}, "guest_off_its_site_Å": 0.27, "largest_move_of_a_host_atom_Å": 0.58, "the_cell's_moment_μB": 2, "moment_on_the_guest_μB": 1.04, "highest_filled_orbital": {"eV": -0.21, "percent_on_the_guest": 7}, "lowest_empty_orbital": {"eV": 0.02, "percent_on_the_guest": 43}}, "0": {"nearest_atoms_Å": {"Te": [2.69, 2.7, 2.73, 2.78, 2.8, 2.8]}, "guest_off_its_site_Å": 0.29, "largest_move_of_a_host_atom_Å": 0.57, "the_cell's_moment_μB": 1, "moment_on_the_guest_μB": 0.69, "highest_filled_orbital": {"eV": -0.09, "percent_on_the_guest": 48}, "lowest_empty_orbital": {"eV": 0.22, "percent_on_the_guest": 62}}, "-1": {"nearest_atoms_Å": {"Te": [2.68, 2.69, 2.7, 2.77, 2.79, 2.8]}, "guest_off_its_site_Å": 0.29, "largest_move_of_a_host_atom_Å": 0.59, "the_cell's_moment_μB": 0, "highest_filled_orbital": {"eV": 0.08, "percent_on_the_guest": 54}, "lowest_empty_orbital": {"eV": 1.07, "percent_on_the_guest": 16}}}}, "HSE06": {"moments_and_shares": "Hirshfeld's and Voronoi's, in our DFT code", "nearest_atoms_of_the_replaced_atom_Å": {"Te": [3.05, 3.07, 3.09, 3.25, 3.27, 3.27]}, "by_charge": {"0": {"nearest_atoms_Å": {"Te": [2.7, 2.73, 2.73, 2.74, 2.78, 2.78]}, "guest_off_its_site_Å": 0.33, "largest_move_of_a_host_atom_Å": 0.58, "the_cell's_moment_μB": 1, "moment_on_the_guest_μB": 0.83, "highest_filled_orbital": {"eV": -0.18, "percent_on_the_guest": 9}, "lowest_empty_orbital": {"eV": 0.84, "percent_on_the_guest": 54}}, "-1": {"nearest_atoms_Å": {"Te": [2.68, 2.69, 2.7, 2.76, 2.77, 2.78]}, "guest_off_its_site_Å": 0.31, "largest_move_of_a_host_atom_Å": 0.6, "the_cell's_moment_μB": 0, "highest_filled_orbital": {"eV": -0.05, "percent_on_the_guest": 21}, "lowest_empty_orbital": {"eV": 1.4, "percent_on_the_guest": 6}}}}, "DD-RSH-CAM": {"moments_and_shares": "Hirshfeld's and Voronoi's, in our DFT code", "nearest_atoms_of_the_replaced_atom_Å": {"Te": [3.05, 3.08, 3.11, 3.25, 3.27, 3.28]}, "by_charge": {"0": {"nearest_atoms_Å": {"Te": [2.71, 2.71, 2.74, 2.78, 2.79, 2.8]}, "guest_off_its_site_Å": 0.32, "largest_move_of_a_host_atom_Å": 0.61, "the_cell's_moment_μB": 1, "moment_on_the_guest_μB": 0.96, "highest_filled_orbital": {"eV": -0.24, "percent_on_the_guest": 2}, "lowest_empty_orbital": {"eV": 0.86, "percent_on_the_guest": 49}}, "-1": {"nearest_atoms_Å": {"Te": [2.68, 2.69, 2.71, 2.77, 2.78, 2.79]}, "guest_off_its_site_Å": 0.31, "largest_move_of_a_host_atom_Å": 0.63, "the_cell's_moment_μB": 0, "highest_filled_orbital": {"eV": -0.15, "percent_on_the_guest": 12}, "lowest_empty_orbital": {"eV": 1.22, "percent_on_the_guest": 5}}}}}, "structure": {"host": {"relaxed_in": "r²SCAN+rVV10", "relaxed_by": "our DFT code", "cell": {"a": 4.395, "c": 31.38}, "sites": [["Bi", "6c", 0, 0, 0.3984], ["Te", "3a", 0, 0, 0], ["Te", "6c", 0, 0, 0.2137]], "starting_structure": "a measured one from the Crystallography Open Database"}, "defect_in_r²SCAN+rVV10": {"supercell_vectors_Å": [[-10.987, 3.806, 0.0], [-2.197, 6.344, -10.46], [-2.197, -8.881, -10.46]], "the_16_nearest_atoms_from_the_guest_by_charge_Å": {"+1": [["Te", 1.85, -1.1, 1.63], ["Te", -1.85, -1.12, 1.62], ["Te", -0.03, 2.14, 1.71], ["Te", 1.94, 1.16, -1.57], ["Te", -1.95, 1.1, -1.63], ["Te", 0.0, -2.29, -1.65], ["Bi", 4.35, 0.01, 0.25], ["Bi", -4.36, 0.01, 0.24], ["Bi", 2.18, 3.77, 0.28], ["Bi", -2.23, 3.74, 0.25], ["Bi", 2.19, -3.82, 0.21], ["Bi", -2.17, -3.85, 0.2], ["Bi", -0.01, 2.55, -3.82], ["Bi", -2.18, -1.26, -3.89], ["Bi", 2.2, -1.28, -3.87], ["Te", -0.01, 5.06, -1.78]], "0": [["Te", 1.85, -1.08, 1.64], ["Te", -1.84, -1.1, 1.64], ["Te", -0.01, 2.13, 1.7], ["Te", -1.95, 1.12, -1.63], ["Te", 1.98, 1.18, -1.59], ["Te", -0.01, -2.29, -1.62], ["Bi", -4.33, 0.02, 0.26], ["Bi", -2.21, 3.75, 0.27], ["Bi", 4.35, 0.02, 0.25], ["Bi", 2.18, 3.78, 0.27], ["Bi", -2.17, -3.8, 0.25], ["Bi", 2.2, -3.79, 0.24], ["Bi", 2.21, -1.26, -3.81], ["Bi", -2.17, -1.25, -3.86], ["Bi", 0.0, 2.56, -3.82], ["Te", -4.38, -2.53, -1.8]], "-1": [["Te", -1.84, -1.09, 1.62], ["Te", 1.85, -1.07, 1.64], ["Te", -0.01, 2.12, 1.67], ["Te", -1.94, 1.14, -1.62], ["Te", 0.0, -2.27, -1.62], ["Te", 1.97, 1.18, -1.59], ["Bi", -4.33, 0.02, 0.26], ["Bi", -2.2, 3.75, 0.28], ["Bi", 4.35, 0.02, 0.26], ["Bi", -2.16, -3.78, 0.25], ["Bi", 2.21, -3.76, 0.25], ["Bi", 2.18, 3.78, 0.28], ["Bi", -2.16, -1.23, -3.83], ["Bi", 2.22, -1.25, -3.8], ["Bi", 0.01, 2.57, -3.81], ["Te", -4.38, -2.54, -1.8]]}}}, "notes": {"on all the methods": ["Charges from +3 to −3 were calculated, in a supercell of 50 atoms whose images lie 11.6 Å apart. There, at one mean-value k-point, away from Γ, VASP relaxed 86 defect structures with PBEsol, and then, with r²SCAN+rVV10, the best at each charge that the defect held. A relaxation stops, often at its first step in the second functional, once it is predicted to gain under 4 meV more in the first or 8 meV in the second (16 after its first step), and that gain is counted. One that runs out of steps may have up to 50 meV left. The size correction (after Kumagai and Oba) uses a static permittivity of 23 to 103 by axis. Of the structures in PBEsol, 32 began from random distortions, at charges of +3, +2, +1, 0, −1 and −3. Where PBEsol left other forms near the best there, the lowest few were relaxed in r²SCAN+rVV10 too. That stage found no clearly lower state that is counted.", "Only the nearest neighbours are listed, so longer bonds may be left out.", "Every value leaves out spin–orbit coupling, which in r²SCAN+rVV10 narrows the host's gap by 0.60 eV (88%).", "The host was relaxed with its symmetry kept. On a coarser k-mesh that both codes took, VASP's gap with the supercell's PAW files differs from our DFT code's in HSE06 by −0.060 eV (−7.1%), and in DD-RSH-CAM by −0.023 eV (−3.4%). The conduction-band bottom is set by our DFT code's gap, so depths below it from VASP's cells would change by as much against VASP's own.", "DD-RSH-CAM's share of exact exchange comes from the electronic permittivity in r²SCAN, and wasn't made self-consistent. Fitted to the screening in the random-phase approximation on r²SCAN's bands, its inverse range is 1.16 Å⁻¹.", "Spin–orbit coupling closes the host's gap in r²SCAN, or nearly does, and may invert its bands, so that gap's change may understate how far the edges move.", "The search can still miss a lower structure. In 91 settled defects of a random sample, twelve further random starting structures at each charge that they held lowered the least energy at some Fermi level by over 0.1 eV in 11, in r²SCAN's first supercell. The median of those falls was 0.4 eV (17% of the gap), and the largest 1.9 eV. Counting unstable charges too, 27 of 424 states fell by over 0.1 eV. This record's values include no such further random structures.", "To scale any error here, 0.1 eV is 12% of this crystal's gap in HSE06. The tests and other runs of ours that the methods' notes cite mostly used earlier builds of the programs."], "on r²SCAN+rVV10": ["Aligned by the mean electrostatic potential, HSE06's valence-band top lies 0.18 eV below r²SCAN+rVV10's, and its conduction-band bottom level with r²SCAN+rVV10's, whose gap is 0.66 eV with the supercell's settings. Unless it is said below, a deep level stays put while those edges move, so its depth changes by that edge's shift.", "With r²SCAN+rVV10, VASP also relaxed the states that are stable or nearly so in a larger supercell, of 95 atoms whose images lie 15.2 Å apart, and corrected them likewise. That changed their energies by −0.39 eV at +2, −0.33 eV at +1, −0.34 eV at 0, −0.37 eV at 0 with the hole trapped and −0.32 eV at −1. In that cell they and the perfect crystal were last relaxed with four k-points in place of one, which by itself changed their energies by up to 0.27 eV, except that a state with a trapped or a widely spread carrier kept one, and takes that change from a state without it. The results include those changes, while the structures and the relaxation that follows a capture are the first cell's. Any other charge takes the change of the nearest one that was repeated without a trapped carrier. Counting from the valence-band top, the first cell alone gave (+1/0) at 0.14 eV; (0/−1) at 0.33 eV. A still larger cell might move the formation energy by up to as much again, either way.", "At a charge of −1, it has 6 Te at 2.68 to 2.80 Å, where Bi had 6 Te at 3.06 to 3.26 Å, and lies 0.3 Å off the site. At a charge of 0, with one unpaired electron and 76% of the atoms' spin on one Ru, it has 6 Te at 2.69 to 2.80 Å, where Bi had 6 Te at 3.06 to 3.26 Å, and lies 0.3 Å off the site. At a charge of +1, with two unpaired electrons and 63% of the atoms' spin on one Ru, it has 6 Te at 2.70 to 2.82 Å, where Bi had 6 Te at 3.06 to 3.26 Å, and lies 0.3 Å off the site.", "At a charge of −3 it or the atoms near it can rearrange, but the best such structure that was found misses being stable by 0.46 eV where it comes nearest: it has 6 Te at 2.64 to 2.83 Å, where Bi had 6 Te at 3.06 to 3.26 Å.", "At a charge of 0 the defect can capture an electron from the conduction-band bottom, which frees 0.49 eV. The atoms then move, by 1.3 amu^½ Å in mass-weighted distance, and give 0.08 eV to phonons, so the emission peaks at 0.41 eV. Of that relaxation, 0.05 eV is the correction for the cell's size, mostly for the ions' polarisation beyond it. The motion and its forces are only those within the cell. They relax too little within the cell for the phonons' energy to be told from noise, but by a classical estimate the band is 0.15 eV wide at half its height at 300 K. As it came, that energy is 14 meV, for a Huang–Rhys factor of 5.4, which is only for information. The two states' parabolas cross 0.56 eV up, which is the classical barrier to capture without light. Any error in HSE06's gap passes into these energies. This isn't the light of a transition within Ru's own d or f shells, which wasn't calculated. With so little relaxation the barrier can't be told from noise either. In our tests of an earlier version of this method in GaN, emission peaks were 0.15 to 0.9 eV too low, or 4 to 26% of its gap.", "Where Ru has a partly filled d or f shell, its levels are less sure, since r²SCAN misplaces such a shell.", "These numbers aren't settled, and are only for information. With the Fermi level at the valence-band top, the formation energy came out at 1.69 eV at a charge of +2.", "At a charge of +3, where it isn't stable, the last carriers may be the band's own, which only so small a cell holds near the defect. The level (+1/0) lies inside r²SCAN's own valence band, and would leave the gap if it moved with that edge to HSE06's. The charge 0 is stable by only 0.11 eV, which is within this method's error, so it may not be stable at all.", "The chemical potentials rest on energies at 0 K in r²SCAN+rVV10, by our DFT code, of the elements, the host and any competing phases, each relaxed within its symmetry and searched for lower magnetic states in small cells. Those phases were picked from lists of known and predicted crystals by earlier calculations and learned potentials' estimates, so one may have been missed. Unmeasured cells that seem to be only the host with a little of the guest weren't counted.", "The potentials depend on a compound of which our lists have no measured structure. If it isn't really so stable, the defect would usually cost less."], "on HSE06": ["Our DFT code then relaxed the perfect cell and seven of the defect's structures in HSE06, on the same lattice but without dispersion forces. The perfect cell's atoms moved by up to 0.03 Å, which gained 0.03 eV, and the defect's structures were given the same moves beforehand. The valence-band top and the gap of 0.86 eV are HSE06's by our DFT code for the crystal's own cell, whose atoms were relaxed likewise, but on a k-mesh and with its symmetry kept. That widened the gap by 0.02 eV.", "At each structure's end our DFT code searched for a lower electronic state, with the net spin free. The atoms were held in that search, so it can miss a state that is lower only once they have moved. At a charge of +3 the state that counts is that search's, with two unpaired electrons, and lies 0.11 eV below the state with four unpaired electrons from which the search began, which is part of its gain on relaxing.", "With r²SCAN+rVV10, VASP also relaxed the states that are stable or nearly so in a larger supercell, of 95 atoms whose images lie 15.2 Å apart, and corrected them likewise. That changed their energies by −0.39 eV at +2, −0.33 eV at +1, −0.34 eV at 0 and −0.32 eV at −1. In that cell they and the perfect crystal were last relaxed with four k-points in place of one, which by itself changed their energies by up to 0.27 eV, except that a state with a trapped or a widely spread carrier kept one, and takes that change from a state without it. HSE06 wasn't run in that cell, and its energies at those charges are given the same changes. Any other charge takes the change of the nearest one that was repeated without a trapped carrier. Where its own hole is spread and not trapped, that state takes the change of the one without it.", "As the Fermi level rises through the gap, the defect's charge goes from 0 to −1. (0/−1) lies 0.33 eV above the valence-band top and 0.54 eV below the conduction-band bottom. No positive state was found to be stable in the gap (though the crossing (+1/0) lies only 0.05 eV inside the valence band).", "Counting from the valence-band top, the study from r²SCAN+rVV10's energies, in HSE06's gap of 0.84 eV on r²SCAN's structure, has (+1/0) at 0.13 eV; (0/−1) at 0.35 eV.", "At a charge of −1, it has 6 Te at 2.68 to 2.78 Å, where Bi had 6 Te at 3.05 to 3.25 Å, and lies 0.3 Å off the site. At a charge of 0, with one unpaired electron and 82% of the atoms' spin on one Ru, it has 6 Te at 2.70 to 2.78 Å, where Bi had 6 Te at 3.05 to 3.25 Å, and lies 0.3 Å off the site.", "At a charge of −3 it can rearrange, but the best such structure that was found misses being stable by 0.48 eV where it comes nearest: it has 6 Te at 2.60 to 2.81 Å, where Bi had 6 Te at 3.05 to 3.25 Å.", "The defect's own relaxation in HSE06 gained 0.14 eV at +3, 0.02 eV at +2, 0.01 eV at +1, 0.02 eV at 0, 0.02 eV at −1 and 0.05 eV at −3.", "At a charge of 0 the defect can capture an electron from the conduction-band bottom, which frees 0.54 eV. The atoms then move, by 2.0 amu^½ Å in mass-weighted distance, and give 0.10 eV to phonons, so the emission peaks at 0.44 eV. Of that relaxation, 0.05 eV is the correction for the cell's size, mostly for the ions' polarisation beyond it. The motion and its forces are only those within the cell. They relax too little within the cell for the phonons' energy to be told from noise, but by a classical estimate the band is 0.17 eV wide at half its height at 300 K. As it came, that energy is 16 meV, for a Huang–Rhys factor of 6.0, which is only for information. The two states' parabolas cross 0.51 eV up, which is the classical barrier to capture without light. Any error in HSE06's gap passes into these energies. This isn't the light of a transition within Ru's own d or f shells, which wasn't calculated. With so little relaxation the barrier can't be told from noise either. This hybrid's light, as it's calculated here, wasn't checked against measurement.", "Where Ru has a partly filled d or f shell, its levels are less sure, since its starting structures and spins come from semilocal functionals, and a hybrid too can misplace such a shell."], "on DD-RSH-CAM": ["Our DFT code then relaxed the perfect cell and seven of the defect's structures in DD-RSH-CAM, on the same lattice but without dispersion forces. The perfect cell's atoms hardly moved. The valence-band top and the gap of 0.70 eV are DD-RSH-CAM's by our DFT code for the crystal's own cell, whose atoms were relaxed likewise, but on a k-mesh and with its symmetry kept. That hardly changed the gap. DD-RSH-CAM's share of exact exchange falls from 100% at short range to 4% at long range, which is the inverse of the crystal's electronic permittivity, and is half way between at 0.4 Å.", "At each structure's end our DFT code searched for a lower electronic state, with the net spin free. The atoms were held in that search, so it can miss a state that is lower only once they have moved. At a charge of +3 it found a state 0.13 eV lower, with a net moment of 2.0 μB, which isn't counted, since a carrier is in a band or a wide orbital there, which gains too much by exchange with itself in so small a cell.", "With r²SCAN+rVV10, VASP also relaxed the states that are stable or nearly so in a larger supercell, of 95 atoms whose images lie 15.2 Å apart, and corrected them likewise. That changed their energies by −0.39 eV at +2, −0.33 eV at +1, −0.34 eV at 0 and −0.32 eV at −1. In that cell they and the perfect crystal were last relaxed with four k-points in place of one, which by itself changed their energies by up to 0.27 eV, except that a state with a trapped or a widely spread carrier kept one, and takes that change from a state without it. DD-RSH-CAM wasn't run in that cell, and its energies at those charges are given the same changes. Any other charge takes the change of the nearest one that was repeated without a trapped carrier. Where its own hole is spread and not trapped, that state takes the change of the one without it.", "As the Fermi level rises through the gap, the defect's charge goes from 0 to −1. (0/−1) lies 0.25 eV above the valence-band top and 0.45 eV below the conduction-band bottom. No positive state was found to be stable in the gap (though the crossing (+1/0) lies only 0.13 eV inside the valence band).", "Counting from the valence-band top, the study from r²SCAN+rVV10's energies, in HSE06's gap of 0.8 eV, has (+1/0) at 0.13 eV; (0/−1) at 0.35 eV. That puts (+1/0) 0.71 eV and (0/−1) 0.49 eV below HSE06's conduction-band bottom.", "At a charge of −1, it has 6 Te at 2.68 to 2.79 Å, where Bi had 6 Te at 3.06 to 3.26 Å, and lies 0.3 Å off the site. At a charge of 0, with one unpaired electron and 86% of the atoms' spin on one Ru, it has 6 Te at 2.71 to 2.80 Å, where Bi had 6 Te at 3.06 to 3.26 Å, and lies 0.3 Å off the site.", "At a charge of −3 it can rearrange, but the best such structure that was found misses being stable by 0.56 eV where it comes nearest: it has 6 Te at 2.60 to 2.82 Å, where Bi had 6 Te at 3.06 to 3.26 Å.", "The defect's own relaxation in DD-RSH-CAM gained 0.02 eV at +3, 0.02 eV at +2, 0.02 eV at +1, 0.02 eV at 0, 0.02 eV at −1 and 0.03 eV at −3.", "At a charge of 0 the defect can capture an electron from the conduction-band bottom, which frees 0.45 eV. The atoms then move, by 1.7 amu^½ Å in mass-weighted distance, and give 0.09 eV to phonons, so the emission peaks at 0.36 eV. Of that relaxation, 0.05 eV is the correction for the cell's size, mostly for the ions' polarisation beyond it. The motion and its forces are only those within the cell. They relax too little within the cell for the phonons' energy to be told from noise, but by a classical estimate the band is 0.16 eV wide at half its height at 300 K. As it came, that energy is 15 meV, for a Huang–Rhys factor of 5.9, which is only for information. The two states' parabolas cross 0.37 eV up, which is the classical barrier to capture without light. Any error in DD-RSH-CAM's gap passes into these energies. This isn't the light of a transition within Ru's own d or f shells, which wasn't calculated. With so little relaxation the barrier can't be told from noise either. This hybrid's light, as it's calculated here, wasn't checked against measurement.", "Where Ru has a partly filled d or f shell, its levels are less sure, since its starting structures and spins come from semilocal functionals, and a hybrid too can misplace such a shell."]}, "run_times": ["HSE06 single point, with a search for lower states, in our DFT code, 2 runs (50 atoms): 224 to 1,042 s each on 8 vCPUs (Intel Xeon).", "HSE06 relaxation, with a search for lower states, in our DFT code, 8 runs (50 atoms): 945 to 4,038 s each on 8 vCPUs (AMD EPYC, Intel Xeon).", "HSE06 band edges of the host in our DFT code, 2 runs (5 atoms): 12 to 23 s each on 16 vCPUs (AMD EPYC, Intel Xeon).", "HSE06 relaxation of the host's own cell in our DFT code (5 atoms): 56 s on 8 vCPUs (Intel Xeon).", "DD-RSH-CAM single point, with a search for lower states, in our DFT code, 2 runs (50 atoms): 321 to 751 s each on 8 vCPUs (AMD EPYC, Intel Xeon).", "DD-RSH-CAM relaxation, with a search for lower states, in our DFT code, 8 runs (50 atoms): 378 to 5,314 s each on 8 vCPUs (AMD EPYC, Intel Xeon).", "DD-RSH-CAM band edges of the host in our DFT code (5 atoms): 26 s on 16 vCPUs (Intel Xeon).", "DD-RSH-CAM relaxation of the host's own cell in our DFT code (5 atoms): 15 s on 8 vCPUs (AMD EPYC).", "HSE06 single point of a reference in our DFT code, 2 runs (2 atoms): 35 to 48 s each on 8 vCPUs (AMD EPYC, Intel Xeon).", "r²SCAN+rVV10 single point, with a search for lower states, in our DFT code, 4 runs (50 atoms): 84 to 200 s each on 8 vCPUs (AMD EPYC).", "r²SCAN+rVV10 single point of a reference in our DFT code, 2 runs (2 atoms): 4 to 14 s each on 8 vCPUs (AMD EPYC, Intel Xeon).", "G₀W₀ of the host in our DFT code (5 atoms): 56 s on 16 vCPUs (Intel Xeon).", "G₀W₀ of a doped supercell in our DFT code (50 atoms): 132 s on 16 vCPUs (Intel Xeon)."]}